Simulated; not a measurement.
{"formula": "Sc3IrZn8", "space_group": "R3m", "property": "Mössbauer parameters", "of": {"nucleus": "193Ir"}, "method": {"name": "r²SCAN", "program": "dft", "known_error": "These runs use's own PAW data, which differ from the ground state's."}, "notes": ["Spin–orbit coupling is left out, which can move the gradients at and beside Ir. In our tests it moved some heavy elements' by next to nothing, and Bi's in Bi₂Se₃ by over half."], "structure": {"cell": {"a": 5.055, "c": 25.114}, "sites": [["Sc", "3a", 0, 0, 0], ["Sc", "3a", 0, 0, 0.1256], ["Sc", "3a", 0, 0, 0.5139], ["Ir", "3a", 0, 0, 0.6238], ["Zn", "3a", 0, 0, 0.3156], ["Zn", "3a", 0, 0, 0.8169], ["Zn", "9b", 0.167, 0.833, 0.9011], ["Zn", "9b", 0.1682, 0.8318, 0.3975]], "relaxed_in": "r²SCAN", "starting_structure": "a calculated one from the Alexandria database"}, "values": {"sites": {"Ir": {"isomer_shift_mm_per_s": -1.0, "quadrupole_splitting_mm_per_s": 0.21, "Vzz_1e21_V_per_m2": 1.33, "asymmetry": 0, "Vzz_axis": "along c (towards a neighbouring Sc)"}}}, "ground_state": {"method": "r²SCAN", "program": "dft", "energy_above_hull_meV_per_atom": 52, "magnetic_order": "none"}, "notes_on_the_results": {"notes": ["The parameters are for atoms at rest. Velocities are for the γ ray of 73 keV. The splitting has the sign of eQVzz, for the ground level's tabulated quadrupole moment Q of +751 mb (Stone, IAEA, INDC(NDS)-0833, 2021).", "By Löwdin's projections in the DFT code, Ir's d orbitals hold 8.36 electrons, and dxy + dx²−y² − (dxz + dyz)/2 − dz² is −0.03, with z along the axis of Vzz. These counts move charge from anions to cations, so they compare only between sites with like neighbours, and to about 0.03 electron. A positive imbalance makes Vzz more positive, but uneven p orbitals, which aren't counted, often outweigh it.", "The isomer shift is against Ir metal, from the density at the nucleus by a straight line that is fitted to the measured shifts of 7 sites. So few sites make the known error itself unsure, and five of them are complex ions, which we calculated in salts of our own choice."]}, "run_times": {"this_property": ["r²SCAN single point with electric field gradients (12 atoms, 1,323 k-points): 1.8 min on 4 vCPUs (Intel Xeon).", "r²SCAN single point with electric field gradients on a coarser k-mesh as a check (12 atoms, 500 k-points): 59 s on 4 vCPUs (Intel Xeon).", "r²SCAN single point (12 atoms, 500 k-points): 59 s on 4 vCPUs (Intel Xeon).", "Together these used 15 vCPU-minutes."]}}